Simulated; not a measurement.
{"formula": "LiYbBi", "space_group": "Pnma", "property": "relaxed structure and formation energy", "method": {"name": "r²SCAN+rVV10", "program": "dft", "known_error": "On compounds with a large volume per atom in our tests, it missed measured formation enthalpies by 0.06 eV per atom and volumes by 1.7% on average."}, "notes": ["A learned potential took the relaxation's first steps, and DFT finished it. No distortion of lower symmetry was looked for, except any that an order of spins or orbitals brings, so the crystal may be unstable against one.", "The hull is built from a list of measured and predicted phases of these elements, in the same method. Most of those were relaxed by a learned potential and then loosely by DFT, which in a few left the potential's cell as it was.", "Without spin–orbit coupling, which lowers free atoms of Tl, Pb, Bi and Po, the cohesive energy is too high.", "The formation energy is relative to bcc Li, fcc Yb and rhombohedral Bi.", "r²SCAN binds trivalent Yb too weakly, by about 0.6 eV for each Yb atom beyond its usual error, and divalent YbCl₂ by 0.4, in our tests against measurement."], "caution": "Some of these results are doubtful; see the notes after them.", "values": {"formation_energy_eV_per_atom": -0.895, "energy_above_hull_meV_per_atom": 0, "cohesive_energy_eV_per_atom": 3.03, "band_gap_eV": 0.0, "states_at_fermi_level_per_eV_per_atom": 0.22, "unenhanced_sommerfeld_coefficient_mJ_per_K2_per_mol_of_atoms": 0.53, "density_g_per_cm3": 8.71, "volume_Å3_per_atom": 24.71, "magnetic_order": "none", "formation_energy_with_spin_orbit_eV_per_atom": -0.849, "band_gap_with_spin_orbit_eV": 0.0, "states_at_fermi_level_with_spin_orbit_per_eV_per_atom": null, "dimensions_of_bonding": 3, "is_polar": false, "nearest_neighbours_Å": {"Li–Bi": 2.8, "Yb–Bi": 3.2}, "neighbours": {"Li": "4 Bi (2 at 2.80, 1 at 2.87 and 1 at 2.98 Å), 6 Yb at 3.23 to 3.62 Å and 2 Li at 3.59 Å", "Yb": "6 Bi at 3.20 to 3.72 Å, 6 Li at 3.23 to 3.62 Å and 2 Yb at 3.86 Å", "Bi": "4 Li (2 at 2.80, 1 at 2.87 and 1 at 2.98 Å) and 5 Yb (1 at 3.20, 2 at 3.28 and 2 at 3.33 Å) [1 more Yb at 3.72 Å]"}, "lowest_mixture_of_other_formulas": [{"formula": "Li3Bi", "space_group": "Fm-3m", "share_of_atoms": 0.444, "formation_energy_eV_per_atom": -0.62, "structure_is_from": "the Materials Project"}, {"formula": "Yb5Bi3", "space_group": "Pnma", "share_of_atoms": 0.296, "formation_energy_eV_per_atom": -0.952, "structure_is_from": "the Materials Project"}, {"formula": "Yb4Bi3", "space_group": "I-43d", "share_of_atoms": 0.259, "formation_energy_eV_per_atom": -1.065, "structure_is_from": "the Materials Project"}], "energy_above_that_mixture_meV_per_atom": -61}, "structure": {"cell": {"a": 7.585, "b": 4.687, "c": 8.342}, "sites": [["Li", "4c", 0.1592, 0.25, 0.0745], ["Yb", "4c", 0.0087, 0.25, 0.7077], ["Bi", "4c", 0.2669, 0.25, 0.4037]], "relaxed_in": "r²SCAN+rVV10", "before_relaxation": {"source": "a calculated one from the Materials Project", "space_group": "Pnma", "cell": {"a": 7.775, "b": 4.765, "c": 8.462}, "sites": [["Li", "4c", 0.1583, 0.25, 0.0725], ["Yb", "4c", 0.0095, 0.25, 0.7042], ["Bi", "4c", 0.2694, 0.25, 0.4003]]}}, "notes_on_the_results": {"notes": ["The values with spin–orbit coupling rest on a further run, with no atom moved. All the others leave it out. In our tests on four compounds of Pb, formation energies lay 0.12 eV per atom below measured enthalpies on average without the coupling, and 0.03 below with it. The states vary steeply with energy near the Fermi level, so their average can be far from the density at that level itself.", "The states at the Fermi level are averaged over about 0.1 eV. Its bands overlap so little that this average may be what gives it most of them, so they and the Sommerfeld coefficient are only rough.", "Another structure of this formula, one from the Materials Project in space group P6_3mc, lies 9 meV per atom above the crystal.", "The relaxed crystal is itself among the listed phases, one from the Materials Project, and the Materials Project or the COD lists a sample in its space group.", "No lower state came from starting with parallel spins.", "It has no gap, as the valence and conduction bands overlap, by at least 0.16 eV. r²SCAN puts ytterbium's filled 4f states too high, which often closes a gap. In that functional the crystal's electrons nearly fill whole bands, so the real one may well be a semiconductor.", "With spin–orbit coupling it has no gap, as the valence and conduction bands overlap by at least 0.21 eV. Without it there is none, as they overlap by at least 0.16 eV. The two overlaps come from different k-points, so a change in them needn't all be the coupling's."]}, "run_times": {"relaxation_and_ground_state": ["r²SCAN+rVV10 single point, 2 runs (12 atoms): 29 s (120 k-points, light settings) and 44 s (45 k-points, spin-polarised) on 4 vCPUs (AMD EPYC).", "r²SCAN+rVV10 single point, 3 runs (12 atoms): from 17 s (320 k-points) to 40 s (120 k-points, spin-polarised, light settings) on 16 vCPUs (AMD EPYC), summing to 77 s.", "r²SCAN+rVV10 relaxation (12 atoms, 128 k-points, 8 steps): 2.0 min on 16 vCPUs (AMD EPYC).", "r²SCAN+rVV10 single point with band energies, 4 runs (12 atoms, 160 k-points): from 16 s (bands at 10 k-points) to 57 s (bands at 457 k-points) on 16 vCPUs (AMD EPYC), summing to 2.0 min.", "r²SCAN+rVV10 single point with density of states (12 atoms, 72 k-points, 576-point k-mesh for the density of states): 25 s on 16 vCPUs (AMD EPYC).", "r²SCAN+rVV10+SOC single point with density of states (12 atoms, 72 k-points, 576-point k-mesh for the density of states): 3.7 min on 16 vCPUs (AMD EPYC).", "r²SCAN+rVV10+SOC single point with band energies (12 atoms, 72 k-points, bands at 15 k-points): 1.7 min on 16 vCPUs (AMD EPYC).", "Together these used 3.0 vCPU-hours."]}}